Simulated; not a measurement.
{"formula": "ZrS2", "space_group": "C2/m", "property": "Bader charges", "method": {"name": "r²SCAN, with Bader's analysis of the density", "program": "our DFT code", "known_error": "In our tests on over 100 crystals, our DFT code's and VASP's mean charges of an element differed by 0.01 e in the median, and by about 0.3 e at most, in perchlorates, where our DFT code's match a calculation with all the electrons."}, "notes": ["A Bader charge is not an oxidation state: in a salt it's usually smaller, and in an alloy it also counts how the atoms share the space.", "Our own script averages the atoms' charges, and gives any maximum of the density on a bond between two like atoms of a non-metal or metalloid to those atoms.", "The remaining notes are on the crystal's structure and ground state.", "The gap in r²SCAN is typically 20 to 30% too narrow, by our tests."], "structure": {"cell": {"a": 18.897, "b": 3.716, "c": 5.953, "beta": 90.71}, "sites": [["Zr", "2a", 0, 0, 0], ["Zr", "4i", 0.3349, 0, 0.4908], ["S", "4i", 0.1113, 0, 0.7432], ["S", "4i", 0.219, 0, 0.2685], ["S", "4i", 0.4445, 0, 0.7673]], "relaxed_in": "r²SCAN", "starting_structure": "a calculated one from the Open Quantum Materials Database"}, "values": {"mean_charges_e": {"Zr": 2.21, "S": -1.11}, "mean_basin_volumes_Å3": {"Zr": 12.5, "S": 28.6}}, "ground_state": {"method": "r²SCAN", "program": "our DFT code", "energy_above_hull_meV_per_atom": 55, "magnetic_order": "none"}, "notes_on_the_results": {"notes": ["The remaining notes are on the crystal's structure and ground state.", "The crystal lies 55 meV per atom above another structure of this formula, one from the Materials Project in space group P-3m1."]}, "run_times": {"this_property": ["Our DFT code, r²SCAN single point with Bader charges (9 atoms, 200 k-points): 20 s on 4 vCPUs (AMD EPYC)."]}}